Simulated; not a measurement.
{"formula": "MgSnN2", "space_group": "Pna2_1", "property": "spin–orbit splittings at the band edges", "method": {"name": "r²SCAN with spin–orbit coupling", "program": "dft", "known_error": "In our tests on 11 semiconductors with no atom heavier than tellurium, r²SCAN's split-off energies were typically 5% under the measured ones (in Carrier and Wei, arXiv:cond-mat/0403409), while its gaps are usually too narrow, and its spin splittings have had only one test against measurement (Sakano et al., arXiv:1205.3005)."}, "notes": ["The bands, and so the gap, were made self-consistent with spin–orbit coupling, with no atom moved.", "The remaining notes are on the crystal's structure and ground state.", "The gap in r²SCAN is typically 20 to 30% too narrow, by our tests."], "values": {"r²SCAN_gap_without_the_coupling_eV": 1.58, "r²SCAN_gap_with_the_coupling_eV": 1.58, "valence_top_at": "Γ", "conduction_bottom_at": "Γ", "valence_spin_splitting_meV": 2, "valence_spin_splitting_coefficient_α_eV_Å": 0.05, "conduction_spin_splitting_meV": 0, "conduction_spin_splitting_coefficient_α_eV_Å": "under 0.05"}, "measured": ["Measured on MgSnN2 (alloy, Fm-3m): band gap 2.3 eV."], "structure": {"cell": {"a": 5.913, "b": 6.878, "c": 5.477}, "sites": [["Mg", "4a", 0.0831, 0.1245, 0], ["Sn", "4a", 0.0834, 0.6257, 0.0029], ["N", "4a", 0.0788, 0.622, 0.3821], ["N", "4a", 0.0852, 0.1276, 0.3844]], "relaxed_in": "r²SCAN", "starting_structure": "a calculated one from the Materials Project"}, "ground_state": {"method": "r²SCAN", "program": "dft", "energy_above_hull_meV_per_atom": 0, "magnetic_order": "none"}, "notes_on_the_results": {"notes": ["Without the coupling, the valence edge at Γ has three levels within 126 meV. With it, the second pair of levels there lies 102 meV lower than the first, and the third 127 meV lower. The closest fit to one threefold level has a split-off energy of 8.6 meV. That doesn't count as a value, since unrelated levels can fit so small an energy by chance.", "Without the coupling, the conduction edge isn't a threefold level that lies clear of the other bands, so it gets no split-off energy.", "Spins at the valence edge: the band's two branches lie 2.1 meV apart. The edge lies 0.022 Å⁻¹ from Γ, where time reversal makes them meet, and under 1 meV higher than the band there. Near Γ they part by 2αk, with a linear coefficient α of 0.05 eV Å across [0 0 1] and next to nothing along it. The spins circle round the point at right angles to k, in Rashba's pattern. Their component along any one axis makes up at most 51% of their squared length, with each direction of k weighted by its splitting squared.", "Spins at the conduction edge: the band's two branches lie within 1 meV of each other. Near Γ they have no splitting that is linear in k, or one with a coefficient under 0.05 eV Å."]}, "run_times": {"this_property": ["r²SCAN+SOC single point with band energies (16 atoms, 48 k-points, with a search for the band edges): 4.0 min on 16 vCPUs (Intel Xeon)."]}}